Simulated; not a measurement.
{"material": "amorphous SiO₂/largely crystalline HfO₂ with an oxide layer of 75% Gd and 25% Li", "family": "dipole layers between amorphous silica and largely crystalline hafnia", "design": {"dopant": "Gd", "codopant": "Li", "share": 25}, "added_cations_1e14_per_cm2": {"Gd": 5.44, "Li": 1.81}, "method": "Learned potentials made this structure. NEP89 quenched the two films, and PET-MAD relaxed them, and then, with every mass set to 25 u, melted the middle of the stack at 5000 K, held it at 3200 K for 4.5 ps, cooled it to 1400 K in 9 ps and then to 100 K, and relaxed it. r²SCAN in VASP at 420 eV (PAW, Γ point, dipole correction) then relaxed it for up to 12 steps, towards 0.12 eV/Å. Atoms tagged 0 stayed where the potentials put them, and those tagged 2 moved as one body. A threshold shift is the vacuum step of a blank, which is the same stack with a layer of HfO₂, less this stack's. The learned potential is poor for open 4f shells, so it melted Y in place of Gd, and only the DFT relaxation tells the two apart. There Gd is trivalent, with its 4f electrons held in the core, so their levels are left out of the gap. Our DFT code has no PAW file of Eu, Gd or Yb with 4f in the core, so VASP calculated these cells. The undoped ones are our DFT code's.", "check_against_measurements": "This method missed its check: for six elements, differences between mean shifts were 0.32 V off, where 0.25 was allowed and predicting no change gives 0.44. That supports a large change's direction, and not its size. The other quantities are unchecked. Measured with Gd alone, in other stacks: about −0.35 V from a cap of unknown dose, though +0.11 V without the gate's silicon overlayer (Caraveo-Frescas et al., Applied Physics Letters, 2012). No measured shift was compared for Li.", "limits": "There is no silicon channel, gate metal or fixed charge, and the layer was put at the interface by hand. The potentials have no explicit long-range electrostatics. PET-MAD's energies favour large dipoles more than r²SCAN's do, so it probably exaggerates differences between layers. The slab's free faces can set its gap. The melt's height is fixed by an assumed volume for each oxide, which the added thickness mostly repeats.", "note": "This is one small glass. Its step scatters from glass to glass by 0.6 to 1.2 V, depending on the layer, so only the mean of many is a prediction. A state's shares are of its weight inside VASP's PAW spheres, and another division would give other shares.", "zero_of_the_shifts": "The blank only adds HfO₂ to HfO₂, which should shift nothing, yet its vacuum step lies 0.26 ± 0.05 V from that of the stack with no layer, for an unknown cause. So the zero of these shifts is unsure by about that much, and those from the blank were mostly more negative than the measured ones.", "threshold_shift_of_all_cells_V": {"mean": -0.629, "standard_error": 0.085, "cells": 126, "mean_from_the_stack_with_no_layer": -0.366}, "r2SCAN": {"vacuum_step_hafnia_less_silica_eV": -0.762, "slab_gap_eV": 4.171, "highest_filled_state_shares": {"O": 0.91, "Si": 0.0, "Hf": 0.07, "Gd": 0.02, "Li": 0.0}, "lowest_empty_state_shares": {"O": 0.19, "Si": 0.0, "Hf": 0.79, "Gd": 0.02, "Li": 0.0}, "threshold_shift_V": -0.83, "largest_force_left_eV_per_angstrom": 0.373, "dopants": {"Gd": {"effective_coordination_number": 5.28, "oxygen_bond_angstrom": 2.288, "share_of_its_oxygens_on_Si": 0.37, "share_of_its_oxygens_on_Hf": 0.74}, "Li": {"effective_coordination_number": 2.39, "oxygen_bond_angstrom": 1.924, "share_of_its_oxygens_on_Si": 0.8, "share_of_its_oxygens_on_Hf": 0.2}}, "Si_O_Si_bridges": 43, "oxygens_on_one_Si": 10, "O_O_bonds": 0}, "structure_from_the_learned_potentials": {"cell_angstrom": [10.5, 10.5, 28.0], "elements": "O O O Si O Si O Si O O O Si Si O Si O Si O O Si O O O Si Si O O O Si Si O Si O Si O Si O Si O Si O O Si O Si O O O O Si O O O O O O O O O O Si O Si O Si O O O O O Si O O O O O Hf O Hf Hf Hf Hf O O O O Hf O O Hf O O Hf O O Hf O O Hf O O O Hf O O O O Hf O Hf Hf O O O Hf O Hf O Hf O Hf O O Hf O O O O O O O O O O Hf Hf O Hf O Hf O O Hf O O O O O Gd O Gd Gd Gd O Li O Gd Li O Gd O O", "tags": "000101100101110000010110110111000110101010011011010010101100001101010001111121112211212122222212221121112121221222111212111222212112112122122112111111111111111111", "positions_angstrom": [[5.747, 2.725, 7.375], [1.735, 3.892, 5.406], [0.318, 4.396, 7.553], [6.514, 2.804, 8.841], [6.294, 5.914, 7.235], [3.274, 4.083, 13.138], [2.219, 3.925, 9.436], [0.259, 4.372, 5.925], [9.318, 0.576, 5.144], [8.775, 6.527, 12.181], [5.131, 6.697, 5.139], [9.873, 9.507, 10.536], [1.014, 4.924, 8.892], [1.265, 2.373, 11.492], [8.843, 1.992, 5.805], [10.344, 5.91, 5.522], [7.461, 5.685, 8.337], [9.013, 8.357, 5.784], [1.593, 8.544, 7.508], [6.364, 0.141, 10.166], [6.5, 4.325, 5.184], [5.76, 9.275, 9.464], [10.126, 9.733, 12.112], [5.953, 2.95, 5.786], [1.732, 8.034, 9.026], [6.594, 7.863, 11.948], [3.918, 0.04, 8.371], [0.201, 4.709, 10.368], [7.854, 7.261, 11.065], [4.357, 8.993, 8.698], [9.634, 3.344, 5.315], [9.035, 6.769, 5.986], [1.346, 0.962, 8.177], [1.526, 3.837, 10.913], [4.372, 3.212, 12.358], [6.416, 5.857, 5.606], [0.707, 8.703, 10.026], [2.049, 9.017, 6.026], [6.871, 1.222, 9.03], [10.226, 0.905, 8.208], [7.266, 6.371, 9.798], [4.352, 7.884, 7.478], [3.193, 3.701, 6.134], [1.482, 6.442, 8.888], [6.547, 8.262, 13.538], [0.735, 9.336, 5.168], [3.203, 8.359, 9.659], [7.957, 9.025, 14.011], [9.304, 1.963, 7.374], [5.573, 2.325, 11.724], [8.743, 6.346, 7.559], [9.842, 10.011, 7.481], [6.195, 3.836, 14.87], [4.4, 3.028, 5.221], [7.538, 10.445, 11.198], [3.531, 5.275, 6.615], [5.921, 3.154, 10.343], [6.478, 6.889, 14.454], [7.236, 1.981, 5.47], [2.794, 10.474, 6.133], [9.833, 9.723, 5.881], [7.792, 6.409, 5.031], [1.532, 1.645, 12.95], [0.182, 1.271, 13.722], [3.943, 6.858, 6.241], [9.829, 0.493, 9.754], [7.516, 4.09, 8.654], [8.729, 8.383, 10.251], [2.828, 7.73, 5.428], [3.059, 2.506, 7.256], [2.815, 0.906, 7.486], [5.124, 0.842, 11.093], [3.686, 5.113, 14.284], [5.744, 3.16, 19.369], [8.2, 8.011, 16.615], [1.759, 4.745, 16.382], [0.386, 5.748, 22.539], [3.033, 5.544, 18.816], [8.365, 9.961, 16.309], [0.515, 8.888, 18.15], [2.137, 8.412, 21.434], [7.385, 5.749, 22.539], [9.407, 8.412, 19.217], [1.325, 0.269, 18.542], [7.387, 7.001, 20.955], [5.596, 0.378, 19.167], [9.135, 8.412, 21.437], [6.942, 5.423, 17.227], [7.384, 4.277, 21.151], [5.632, 3.161, 21.441], [0.385, 9.527, 21.151], [9.134, 4.601, 22.966], [7.387, 0.496, 22.545], [7.383, 1.75, 20.963], [8.84, 0.514, 18.089], [0.386, 0.495, 22.545], [5.64, 9.849, 22.966], [2.135, 4.598, 22.968], [0.076, 1.823, 18.779], [2.369, 8.631, 19.344], [7.388, 9.53, 21.148], [9.523, 5.49, 18.273], [8.618, 4.121, 17.069], [7.196, 2.544, 17.058], [5.63, 1.793, 22.917], [8.235, 1.083, 14.994], [2.134, 7.041, 22.906], [1.034, 5.109, 18.147], [5.635, 7.044, 22.908], [3.884, 5.748, 22.537], [5.574, 5.462, 15.757], [3.882, 4.275, 21.148], [9.133, 9.847, 22.969], [9.137, 1.791, 22.917], [3.845, 7.404, 18.526], [8.889, 2.846, 19.338], [4.468, 9.828, 15.608], [2.133, 1.788, 22.919], [6.413, 1.933, 15.213], [5.633, 4.603, 22.963], [3.638, 0.155, 19.019], [6.348, 10.395, 16.296], [6.628, 1.986, 12.924], [2.133, 3.158, 21.444], [0.385, 7.0, 20.953], [3.886, 7.001, 20.953], [2.138, 9.846, 22.964], [4.383, 1.299, 15.222], [9.138, 7.042, 22.911], [2.76, 8.881, 15.045], [4.257, 6.872, 16.586], [0.385, 1.748, 20.962], [1.822, 3.316, 19.256], [3.899, 9.411, 17.516], [9.133, 3.16, 21.442], [3.935, 3.684, 18.769], [3.882, 1.749, 20.961], [5.638, 8.412, 21.434], [1.288, 7.128, 17.46], [3.888, 0.496, 22.544], [3.89, 9.528, 21.15], [9.068, 4.857, 15.382], [7.14, 1.57, 18.857], [0.385, 4.275, 21.151], [10.454, 9.577, 16.259], [2.446, 0.34, 12.931], [0.048, 3.11, 17.298], [5.276, 9.236, 13.799], [8.913, 6.794, 14.546], [2.289, 2.901, 13.813], [2.258, 6.697, 15.415], [8.572, 0.627, 12.916], [0.915, 9.505, 14.102], [0.521, 7.318, 14.177], [4.124, 10.186, 12.405], [3.464, 1.839, 17.947], [7.735, 7.066, 18.555], [10.497, 6.231, 11.709], [2.265, 4.766, 12.031], [2.801, 2.819, 16.021], [4.376, 4.053, 16.887], [5.63, 7.846, 19.215]]}, "structure_after_r2SCAN": {"cell_angstrom": [10.5, 10.5, 28.0], "elements": "O O O Si O Si O Si O O O Si Si O Si O Si O O Si O O O Si Si O O O Si Si O Si O Si O Si O Si O Si O O Si O Si O O O O Si O O O O O O O O O O Si O Si O Si O O O O O Si O O O O O Hf O Hf Hf Hf Hf O O O O Hf O O Hf O O Hf O O Hf O O Hf O O O Hf O O O O Hf O Hf Hf O O O Hf O Hf O Hf O Hf O O Hf O O O O O O O O O O Hf Hf O Hf O Hf O O Hf O O O O O Gd O Gd Gd Gd O Li O Gd Li O Gd O O", "tags": "000101100101110000010110110111000110101010011011010010101100001101010001111121112211212122222212221121112121221222111212111222212112112122122112111111111111111111", "positions_angstrom": [[5.747, 2.725, 7.375], [1.735, 3.892, 5.406], [0.318, 4.396, 7.553], [6.476, 2.843, 8.822], [6.294, 5.914, 7.235], [3.02, 4.185, 13.011], [2.006, 3.919, 9.549], [0.259, 4.372, 5.925], [9.318, 0.576, 5.144], [8.642, 6.576, 12.135], [5.131, 6.697, 5.139], [9.781, 9.6, 10.519], [0.874, 4.97, 8.922], [0.77, 2.433, 11.6], [8.843, 1.992, 5.805], [10.344, 5.91, 5.522], [7.461, 5.685, 8.337], [9.013, 8.357, 5.784], [1.593, 8.544, 7.508], [6.262, 0.191, 10.171], [6.5, 4.325, 5.184], [5.74, 9.304, 9.443], [9.93, 9.978, 12.078], [5.953, 2.95, 5.786], [1.66, 8.08, 9.055], [6.439, 7.894, 11.774], [3.918, 0.04, 8.371], [-0.128, 4.685, 10.246], [7.77, 7.321, 11.005], [4.334, 8.988, 8.698], [9.634, 3.344, 5.315], [9.035, 6.769, 5.986], [1.346, 0.962, 8.177], [1.132, 3.853, 10.938], [4.011, 3.31, 12.09], [6.416, 5.857, 5.606], [0.657, 8.843, 10.029], [2.049, 9.017, 6.026], [6.864, 1.283, 9.086], [10.226, 0.905, 8.208], [7.232, 6.409, 9.749], [4.352, 7.884, 7.478], [3.193, 3.701, 6.134], [1.36, 6.49, 8.983], [6.281, 8.27, 13.353], [0.735, 9.336, 5.168], [3.156, 8.376, 9.654], [7.653, 9.0, 13.934], [9.304, 1.963, 7.374], [5.263, 2.447, 11.524], [8.743, 6.346, 7.559], [9.842, 10.011, 7.481], [5.682, 3.834, 14.54], [4.4, 3.028, 5.221], [7.383, 10.503, 11.261], [3.531, 5.275, 6.615], [5.664, 3.277, 10.175], [6.155, 6.864, 14.215], [7.236, 1.981, 5.47], [2.794, 10.474, 6.133], [9.833, 9.723, 5.881], [7.792, 6.409, 5.031], [1.391, 1.702, 12.962], [0.199, 1.413, 14.028], [3.943, 6.858, 6.241], [9.738, 0.576, 9.73], [7.516, 4.09, 8.654], [8.663, 8.465, 10.232], [2.828, 7.73, 5.428], [3.059, 2.506, 7.256], [2.815, 0.906, 7.486], [4.927, 0.915, 10.937], [3.434, 5.392, 13.964], [5.213, 3.264, 18.963], [7.885, 7.961, 16.352], [1.002, 4.784, 16.316], [-0.134, 5.886, 22.134], [2.65, 5.746, 18.441], [7.889, 9.895, 15.902], [0.025, 8.973, 17.875], [1.617, 8.55, 21.029], [6.865, 5.886, 22.134], [8.898, 8.477, 18.883], [0.833, 0.383, 18.199], [6.866, 7.139, 20.55], [5.022, 0.48, 18.858], [8.615, 8.55, 21.032], [6.536, 5.369, 16.862], [6.863, 4.415, 20.746], [5.112, 3.299, 21.036], [-0.136, 9.665, 20.746], [8.614, 4.738, 22.561], [6.866, 0.634, 22.14], [6.863, 1.888, 20.558], [8.257, 0.504, 17.86], [-0.135, 0.633, 22.14], [5.12, 9.987, 22.561], [1.615, 4.736, 22.563], [-0.696, 1.658, 18.422], [1.842, 8.751, 18.994], [6.868, 9.667, 20.743], [9.082, 5.47, 17.967], [8.176, 4.048, 16.804], [6.686, 2.551, 16.701], [5.11, 1.931, 22.512], [7.794, 1.091, 14.678], [1.613, 7.179, 22.501], [0.585, 5.417, 18.112], [5.115, 7.182, 22.504], [3.364, 5.886, 22.132], [5.106, 5.457, 15.434], [3.362, 4.413, 20.744], [8.613, 9.985, 22.564], [8.617, 1.929, 22.512], [3.421, 7.602, 18.185], [8.338, 2.985, 18.906], [4.119, 9.806, 15.342], [1.612, 1.926, 22.514], [5.924, 1.955, 14.877], [5.112, 4.741, 22.558], [3.068, 0.316, 18.692], [5.96, 10.338, 16.091], [6.362, 2.169, 12.68], [1.613, 3.296, 21.039], [-0.135, 7.138, 20.548], [3.365, 7.139, 20.548], [1.618, 9.984, 22.559], [4.024, 1.203, 14.926], [8.617, 7.18, 22.506], [2.435, 8.813, 14.771], [3.961, 7.034, 16.311], [-0.135, 1.886, 20.557], [1.367, 3.564, 18.839], [3.385, 9.553, 17.218], [8.613, 3.298, 21.038], [3.44, 3.836, 18.262], [3.362, 1.887, 20.556], [5.118, 8.55, 21.03], [0.823, 7.27, 17.186], [3.367, 0.634, 22.139], [3.37, 9.666, 20.745], [8.68, 4.617, 15.058], [6.529, 1.632, 18.494], [-0.135, 4.413, 20.746], [10.01, 9.667, 16.027], [2.21, 0.378, 12.702], [-0.572, 2.662, 16.796], [4.988, 9.222, 13.556], [8.557, 6.688, 14.494], [2.158, 2.981, 13.758], [1.917, 6.643, 15.236], [8.512, 1.176, 12.676], [0.574, 9.499, 13.98], [0.2, 7.258, 13.958], [3.878, 10.196, 12.199], [2.934, 1.951, 17.596], [7.224, 7.045, 18.237], [10.463, 6.451, 12.156], [1.833, 4.821, 12.043], [1.497, 2.678, 15.983], [3.703, 4.206, 16.404], [5.178, 8.023, 18.875]]}, "run_times": ["melt and quench of 2 cells with the learned potential PET-MAD, 64 runs (162 atoms): 2,185 to 7,418 s each on 4 vCPUs (AMD EPYC, Intel Xeon).", "r²SCAN relaxation in VASP, 126 runs (162 atoms): 1,263 to 5,955 s each on 16 vCPUs (AMD EPYC, Intel Xeon).", "HSE06 single point in VASP, 4 runs (162 atoms): 1,555 to 2,656 s each on 16 vCPUs (AMD EPYC)."]}